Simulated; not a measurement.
{"formula": "Rb3CuHg2F9", "space_group": "C2/m", "property": "magnetic ground state among collinear orders", "method": {"name": "r²SCAN", "program": "dft", "known_error": "On insulators without a U in our tests, it told rightly whether a magnet has a net moment or is an antiferromagnet in 124 of 135, missed measured ordered moments by 0.4 μB on average, and gave an order to 9 of 22 that really have none. Its competing phases and elements may have used any of our builds. Put on one zero, their energies agreed within 0.13 meV per atom in nine of ten, but about one magnetic run in fifty ended in another state."}, "notes": ["The moments are spins alone, and a site's is that within a sphere whose radius is about 0.4 of its atom's shortest bond.", "A label such as F3 counts that element's sites, in the structure's order.", "The values with spin–orbit coupling rest on a further run, with no atom moved and the spins started along c. All the others leave it out.", "The nearest spins form triangles, whose three spins can't all be opposed. So a non-collinear order, which this search leaves out, may be lower."], "caution": "Some of these results are doubtful; see the notes after them.", "structure": {"cell": {"a": 10.683, "b": 6.187, "c": 7.599, "beta": 91.31}, "sites": [["Rb", "2a", 0, 0, 0], ["Rb", "4i", 0.339, 0, 0.3265], ["Cu", "2c", 0, 0, 0.5], ["Hg", "4i", 0.3291, 0, 0.8133], ["F", "2b", 0, 0.5, 0], ["F", "4e", 0.25, 0.25, 0], ["F", "4i", 0.1308, 0, 0.6705], ["F", "8j", 0.0936, 0.2381, 0.3592]], "relaxed_in": "r²SCAN", "starting_structure": "a calculated one from the Alexandria database"}, "values": {"magnetic_order": "antiferromagnetic", "kind_of_order_is_decided_in_this_method": true, "net_moment_μB_per_formula_unit": 0.0, "site_moments_μB": {"Cu": [0.75, -0.75], "F3": [0.05, -0.05]}, "with_spin_orbit": {"sizes_of_spin_moments_μB": {"Cu": 0.75}}, "without_it_on_the_same_k_points": {"sizes_of_spin_moments_μB": {"Cu": 0.75}}, "list_of_orders": [{"order": "parallel spins", "energy_meV_per_magnetic_atom": 0}, {"order": "spins opposed in none of the Cu–Cu pairs at 6.17 Å and all at 7.60 Å", "energy_meV_per_magnetic_atom": 3.1}, {"order": "spins opposed in 1/3 of the Cu–Cu pairs at 6.17 Å and none at 7.60 Å", "energy_meV_per_magnetic_atom": 23}, {"order": "spins opposed in 2/3 of the Cu–Cu pairs at 6.17 Å and none at 7.60 Å", "energy_meV_per_magnetic_atom": 24}, {"order": "the ground state's order (spins opposed in 2/3 of the Cu–Cu pairs at 6.17 Å and all at 7.60 Å)", "energy_meV_per_magnetic_atom": 25}]}, "ground_state": {"method": "r²SCAN", "program": "dft", "energy_above_hull_meV_per_atom": 11}, "notes_on_the_results": {"notes": ["By their coarse meshes of k-points, the list's energies can be several meV off.", "The crystal's relaxation began in space group P-3m1 with 15 atoms in the primitive cell, and didn't keep that symmetry.", "Spins are opposed in 2/3 of the Cu–Cu pairs at 6.18 Å and in all at 7.60 Å. With its spins parallel, the net moment is 1.00 μB per formula unit, which counts the spin outside the spheres too.", "This is the lowest state found from eight collinear starts. The list's distances and energies, per Cu, are from rougher runs with fewer k-points, on the structure to which parallel spins first relaxed. With the two compared states relaxed and with the full k-points, this state lies 3.3 meV per Cu below parallel spins. The list leaves out the state without moments, which lies at +344. In the list, the states at 0, +3.1 and +23 are metals.", "This order ends lower than in the list, after a relaxation that strains the crystal by up to 1.1% and shifts atoms by up to 0.29 Å.", "The starting structure's symmetry leaves electrons in a partly filled degenerate level, which this order's lower symmetry splits. Parallel spins weren't found with the same distortion, so the small difference between the two may hold more than a coupling of the spins.", "Without a U, the gap in r²SCAN of a compound with moments on an open d shell can be several times too narrow."]}}